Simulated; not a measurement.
{"formula": "ZnS", "space_group": "P3m1", "property": "refractive index and optical absorption", "method": {"name": "r²SCAN by independent particles, moved to HSE06's gap, without excitons, local fields, phonons or spin–orbit coupling", "program": "dft", "known_error": "In our tests on 54 crystals with direct gaps over 1.2 eV, it missed the refractive index measured below the gap by 3% on average, while Abbe numbers were about a quarter too high, and absorption near the edge was often only half the measured."}, "notes": ["The onsets share the error of HSE06's gap. In our tests on 150 semiconductors to which it gave 1 to 4 eV, HSE06 missed the measured gap by 0.3 eV on average, and was up to about 1 eV too narrow in ionic ones.", "The remaining notes are on the crystal's structure and ground state.", "The gap in r²SCAN is typically 20 to 30% too narrow, by our tests."], "structure": {"cell": {"a": 3.81, "c": 62.276}, "sites": [["Zn", "1a", 0, 0, 0], ["Zn", "1a", 0, 0, 0.1001], ["Zn", "1a", 0, 0, 0.25], ["Zn", "1a", 0, 0, 0.4], ["Zn", "1a", 0, 0, 0.55], ["Zn", "1a", 0, 0, 0.6999], ["Zn", "1a", 0, 0, 0.8], ["Zn", "1b", "1/3", "2/3", 0.05], ["Zn", "1b", "1/3", "2/3", 0.2], ["Zn", "1b", "1/3", "2/3", 0.35], ["Zn", "1b", "1/3", "2/3", 0.4501], ["Zn", "1b", "1/3", "2/3", 0.6], ["Zn", "1b", "1/3", "2/3", 0.75], ["Zn", "1b", "1/3", "2/3", 0.9], ["Zn", "1c", "2/3", "1/3", 0.1501], ["Zn", "1c", "2/3", "1/3", 0.3], ["Zn", "1c", "2/3", "1/3", 0.5], ["Zn", "1c", "2/3", "1/3", 0.65], ["Zn", "1c", "2/3", "1/3", 0.85], ["Zn", "1c", "2/3", "1/3", 0.95], ["S", "1a", 0, 0, 0.0375], ["S", "1a", 0, 0, 0.1376], ["S", "1a", 0, 0, 0.2875], ["S", "1a", 0, 0, 0.4375], ["S", "1a", 0, 0, 0.5875], ["S", "1a", 0, 0, 0.7374], ["S", "1a", 0, 0, 0.8375], ["S", "1b", "1/3", "2/3", 0.0876], ["S", "1b", "1/3", "2/3", 0.2375], ["S", "1b", "1/3", "2/3", 0.3874], ["S", "1b", "1/3", "2/3", 0.4875], ["S", "1b", "1/3", "2/3", 0.6375], ["S", "1b", "1/3", "2/3", 0.7875], ["S", "1b", "1/3", "2/3", 0.9375], ["S", "1c", "2/3", "1/3", 0.1875], ["S", "1c", "2/3", "1/3", 0.3375], ["S", "1c", "2/3", "1/3", 0.5375], ["S", "1c", "2/3", "1/3", 0.6874], ["S", "1c", "2/3", "1/3", 0.8874], ["S", "1c", "2/3", "1/3", 0.9875]], "relaxed_in": "r²SCAN", "starting_structure": "a calculated one from the Materials Project"}, "values": {"refractive_index_at_long_wavelengths": 2.28, "electronic_permittivity": 5.21, "refractive_index_at_589_nm": 2.37, "birefringence_at_long_wavelengths": 0.004, "birefringence_at_589_nm": 0.004, "abbe_number": 20, "onset_of_direct_absorption_at_1_per_μm_eV": 3.41, "onset_above_band_gap_eV": 0.03, "onset_of_direct_absorption_at_10_per_μm_eV": 4.59, "direct_absorption_at_589_nm_per_μm": 0, "efficiency_of_an_ideal_solar_cell_0.5_μm_thick_by_direct_absorption_percent": 1.6}, "measured": ["Measured on ZnS (phase not stated): electronic permittivity 5.14 (298 K).", "Measured on ZnS (F-43m): electronic permittivity 5.13.", "Measured on ZnS (phase not stated): electronic permittivity 5.2.", "Measured on ZnS (phase not stated): refractive index 2.36 (Ag-activated scintillator).", "Measured on ZnS (phase not stated): refractive index 2.4 (Ag-activated).", "Measured on ZnS (β, cubic, F-43m): refractive index 2.368 (single crystal, at 589 nm).", "Measured on ZnS (wurtzite, P63mc): size of the birefringence 0.004 (single crystal, at 1400 nm)."], "ground_state": {"method": "r²SCAN", "program": "dft", "energy_above_hull_meV_per_atom": 0, "magnetic_order": "none"}, "notes_on_the_results": {"notes": ["Every transition is moved up by 0.67 eV, which makes the least direct gap 3.39 eV, as in HSE06. That is also its band gap.", "The transition across r²SCAN's least direct gap, at Γ, is allowed: its Kane energy 2|p|²/m is 11.09 eV, as a mean over polarisations. That is summed over the 7 transitions within about 0.03 eV of the lowest.", "The polarisations' onsets lie close together: their spread, from where one reaches 1 per μm to where all do, is 0.02 eV.", "Up to 10 eV, the mean ε₂, smoothed by 0.1 eV, has peaks of 15 at 7.1 eV and 8.9 at 8.8 eV."]}, "run_times": {"this_property": ["HSE06 single point with band energies (40 atoms, 36 k-points, bands at 1 k-point): 67 s on 32 vCPUs (Intel Xeon).", "r²SCAN single point with independent-particle optics (40 atoms, 64 k-points, 331 bands, k·p interpolation between the k-points): 71 s on 16 vCPUs (Intel Xeon).", "r²SCAN single point with independent-particle optics (40 atoms, 64 k-points, 1 k-point for the optics, 71 empty bands): 44 s on 16 vCPUs (AMD EPYC).", "Together these used 66 vCPU-minutes."]}}